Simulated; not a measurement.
{"formula": "Zr4AuGaC2", "space_group": "P-6m2", "property": "optical response and colour of a metal", "method": {"name": "r²SCAN", "program": "dft", "known_error": "In our tests on 21 metals, its reflectance near 633 nm missed the measured one by 4 percentage points in the median, but by 19 to 28 in copper, TiN and AuAl₂, and in an earlier test by 38 in VN."}, "notes": ["The spectrum is that of independent particles, without local fields or spin–orbit coupling. The free electrons' damping isn't calculated, but taken as 0.1 eV. The transitions between bands are smeared by 0.1 eV, and their lifetimes, which would smooth peaks and dips, are left out.", "A reflectance is a flat surface's at normal incidence, and the colour is that of its mirror reflection in daylight. They and ε are means over polarisations. The film is free-standing and has that mean ε, and the sunlight is AM1.5G. The sphere is far smaller than the wavelength, and a value for a range is a mean over photon energy. The dip is the lowest clear local minimum from 390 to 750 nm, and its place is only rough.", "The lowest plasmon is taken as the first energy at which ε₁ rises through zero with an ε₂ under 2, or under 5 if that zero is sharp. The strongest peak of energy loss can lie far higher. Over 8 eV ε₁ often grazes zero, so the plasmon can be many eV wide, and another zero could have counted. Its energy hasn't been tested against measurement."], "values": {"unscreened_plasma_energy_of_free_electrons_eV": 3.71, "least_unscreened_plasma_energy_over_polarisations_eV": 2.28, "polarisation_of_plasmon_and_onset": "across c", "lowest_plasmon_eV": 14.48, "interband_onset_eV": null, "reflectance_percent": {"450 nm": 45, "550 nm": 41, "633 nm": 46, "650 nm": 47}, "permittivity_at_633_nm": {"ε1": 1.7, "ε2": 15}, "dip_in_reflectance": {"wavelength_nm": 510, "reflectance_percent": 40}, "interband_ε2": {"0.5 eV": 45, "0.75 eV": 44, "1 eV": 35, "1.25 eV": 21, "1.5 eV": 18, "2 eV": 14, "3 eV": 15, "5 eV": 9.3}, "colour_CIELAB": {"L*": 71, "a*": 6, "b*": -2, "C*": 7}, "sunlight_absorbed_by_an_opaque_piece_percent": 47, "daylight_through_a_10_nm_film_percent": 34, "width_of_hyperbolic_range_eV": 0.0, "absorption_of_a_small_sphere_in_water_um2_per_um3": {"400 to 700 nm": 15, "700 to 1350 nm": 6.8}, "mean_interband_ε2_from_800_to_2500_nm": 33}, "structure": {"cell": {"a": 3.333, "c": 14.132}, "sites": [["Zr", "2g", 0, 0, 0.3399], ["Zr", "2h", "1/3", "2/3", 0.1587], ["Au", "1a", 0, 0, 0], ["Ga", "1d", "1/3", "2/3", 0.5], ["C", "2i", "2/3", "1/3", 0.2507]], "relaxed_in": "r²SCAN", "starting_structure": "a calculated one from the Open Quantum Materials Database"}, "ground_state": {"method": "r²SCAN", "program": "dft", "energy_above_hull_meV_per_atom": 59, "magnetic_order": "none"}, "notes_on_the_results": {"notes": ["The free electrons' plasma energy is 3.71 eV (4.2 across c and 2.3 along c). The plasmon is given for light polarised across c, where the crystal conducts best. That polarisation's ε₁ first rises through zero at 1.81 eV, but with an ε₂ of 14 that is too damped to count as a plasmon. The lowest zero that is sharp, or has little loss, is the plasmon at 14.48 eV.", "Up to 8 eV, the mean ε₂ of the transitions between bands has a local peak of 16 at 2.9 eV. For light polarised across c, the ε₂ of the transitions between bands is already over 1 at 0.3 eV, the lowest energy that is looked at, so no onset is given. A clear window, in which it stays under 1 just above the plasmon, is looked for only where the plasmon lies under 5 eV.", "At 633 nm, depending on the polarisation, it reflects 45% across c and 50% along c, a contrast of 5 points.", "The absorption of a small sphere of it in water has no strong, clear peak between 0.5 and 5 eV, but rises to 45 μm² per μm³ by 5 eV. The sphere's plasmon needs ε₁ near −3.5 and a small ε₂.", "From 4.99 eV to 6.19 eV, ε₁ is negative for one polarisation and positive for another, and that is the widest of several such stretches. But to count as hyperbolic it has to be larger in size than ε₂ in both, and no such range is 0.05 eV wide. Within that stretch it comes nearest at 5.40 eV, where ε is −2.0 + 7.3i across c and 5.3 + 11i along c."]}, "run_times": {"this_property": ["r²SCAN single point with independent-particle optics (8 atoms, 507 k-points, 106 bands, k·p interpolation between the k-points): 63 s on 4 vCPUs (AMD EPYC)."]}}